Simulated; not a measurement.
{"formula": "Sc2Zr3Al3", "space_group": "Pm", "property": "electric field gradients and quadrupole couplings", "method": {"name": "r²SCAN", "program": "dft", "known_error": "In our tests on 74 crystals, none a known magnet or with a U, 83 quadrupole couplings lay typically 10% from the measured ones, but small ones can be far off, and in four salts with nearly degenerate d orbitals Fe's Mössbauer splittings were mostly 1.6 to 3 times too large."}, "notes": ["The gradients are for atoms at rest. Vzz is the tensor's principal value of largest size. A coupling is the size of eQVzz/h, for the isotope's tabulated quadrupole moment Q (Stone, IAEA, INDC(NDS)-0833, 2021). A site's number counts its element's sites in the structure's order.", "The gradients are those of the magnetic state, whose order, uneven filling of the orbitals or slight distortion can give a site a gradient or an asymmetry that the structure's symmetry forbids. Where it makes a site's atoms differ, the largest is given. An NQR line leaves out the hyperfine field of that order, which would split it.", "The remaining notes are on the crystal's structure and ground state.", "r²SCAN can give a metal moments that are too large, or that the real one lacks, and can choose the wrong order."], "caution": "Some of these results are doubtful; see the notes after them.", "values": {"sites": {"Sc1": {"Vzz_1e21_V_per_m2": -2.35, "asymmetry": 0.13, "isotope": "45Sc", "quadrupole_coupling_size_MHz": 12.5, "highest_NQR_line_MHz": 2.67}, "Sc2": {"Vzz_1e21_V_per_m2": 0.95, "asymmetry": 0.21, "isotope": "45Sc", "quadrupole_coupling_size_MHz": 5.05, "highest_NQR_line_MHz": 1.08}, "Zr1": {"Vzz_1e21_V_per_m2": 0.73, "asymmetry": 0.43, "isotope": "91Zr", "quadrupole_coupling_size_MHz": 3.11, "highest_NQR_line_MHz": 0.901}, "Zr2": {"Vzz_1e21_V_per_m2": 2.18, "asymmetry": 0.3, "isotope": "91Zr", "quadrupole_coupling_size_MHz": 9.29, "highest_NQR_line_MHz": 2.74}, "Zr3": {"Vzz_1e21_V_per_m2": -3.15, "asymmetry": 0.58, "isotope": "91Zr", "quadrupole_coupling_size_MHz": 13.4, "highest_NQR_line_MHz": 3.8}, "Al1": {"Vzz_1e21_V_per_m2": 1.04, "asymmetry": 0.98, "isotope": "27Al", "quadrupole_coupling_size_MHz": 3.69, "highest_NQR_line_MHz": 0.98}, "Al2": {"Vzz_1e21_V_per_m2": 1.52, "asymmetry": 0.14, "Vzz_axis": "at 26° to its shortest bond (to Sc)", "isotope": "27Al", "quadrupole_coupling_size_MHz": 5.4, "highest_NQR_line_MHz": 1.61}, "Al3": {"Vzz_1e21_V_per_m2": 0.52, "asymmetry": 0.26, "Vzz_axis": "at 34° to its shortest bond (to Sc)", "isotope": "27Al", "quadrupole_coupling_size_MHz": 1.84, "highest_NQR_line_MHz": 0.544}}}, "structure": {"cell": {"a": 5.946, "b": 4.886, "c": 6.021, "beta": 110.35}, "sites": [["Sc", "1a", 0, 0, 0], ["Sc", "1b", 0.2492, 0.5, 0.7594], ["Zr", "1a", 0.4792, 0, 0.4928], ["Zr", "1a", 0.9619, 0, 0.4821], ["Zr", "1b", 0.6924, 0.5, 0.2438], ["Al", "1a", 0.5002, 0, -0.0017], ["Al", "1b", 0.1863, 0.5, 0.2591], ["Al", "1b", 0.7559, 0.5, 0.747]], "relaxed_in": "r²SCAN", "starting_structure": "a calculated one from the Open Quantum Materials Database"}, "ground_state": {"method": "r²SCAN", "program": "dft", "energy_above_hull_meV_per_atom": 98, "magnetic_order": "antiferromagnetic"}, "notes_on_the_results": {"notes": ["By Löwdin's projections, Al1's p orbital along the axis of Vzz holds 0.82 electrons, and the two across it 0.88 each on average; Al2's p orbital along the axis of Vzz holds 0.80 electrons, and the two across it 0.90 each on average; Al3's p orbital along the axis of Vzz holds 0.82 electrons, and the two across it 0.86 each on average. These counts move charge from anions to cations, so they compare only between sites with like neighbours, and to about 0.03 electron. In our tests an imbalance of under 0.2 electron followed the gradient poorly.", "At Sc1, Sc2, Zr1, Zr2 and Zr3, a coarser mesh of k-points may change the gradient by up to a quarter, or by 0.04 × 10²¹ V/m² where it is small.", "Where the asymmetry is near 1, Vzz's sign and axis say little."]}, "run_times": {"this_property": ["r²SCAN single point with electric field gradients, 2 runs (16 atoms, spin-polarised): 3.4 min (280 k-points) and 6.2 min (616 k-points) on 16 vCPUs (Intel Xeon).", "r²SCAN single point (16 atoms, 280 k-points, spin-polarised): 2.4 min on 16 vCPUs (AMD EPYC).", "Together these used 3.2 vCPU-hours."]}}